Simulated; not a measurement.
{"film": "amorphous InGaZnO₄ of low density (5.24 g/cm³)", "defect": "one added H", "method": "Plane-wave PAW DFT in VASP 6.6.1, with the potentials In_d, Ga_d_GW, Zn, O and H, at 450 eV, in a periodic amorphous cell of about 72 metal atoms, made self-consistent at the one k-point (¼, ¼, ¼). Each run begins with a rough one in PBEsol, which in a charged cell gives a BRMIX warning, as it starts from neutral atoms. Every run is a single point at a structure that r²SCAN relaxed in our DFT code, in a cell that a learned potential had quenched. A defect's structure is a minimum from a search about one site. It needn't be the lowest there, nor its charge the stable one. The cell has one defect for about 100 O, and a uniform background cancels any charge. Its O are matched to the perfect film's by the least movement, which also names any vacant site, and a distance from the defect is from the nearest of that site and its H. r²SCAN and LAK are meta-GGAs, and HSE06 is a screened hybrid. A shift is a core electron's binding energy, as XPS sees it, less its element's mean in the perfect cell. An initial-state shift has no hole, and is that of the depth of r²SCAN's 1s level, for the metals too. A shift with the hole comes from the cost in total energy of taking an electron from one atom's O 1s, In 3d, Ga 2p or Zn 2p shell and out of the cell, while the valence electrons relax, without spin, and the atoms and the other core electrons are held. That cost less the 1s level's depth is set against its mean over eight O, or two atoms of that metal, drawn at random from the perfect cell, and the difference is added to the initial-state shift. A defect's cell is aligned with the perfect one on the levels of the half of the atoms that lie furthest from the defect. The atoms described are any hydroxyl's O, the nearest metal to any H on metal and, where electrons are trapped, the nearby metal or pair of metals whose spheres gain most s electrons in r²SCAN. Beside an H, those must also match the metals that hold the electrons in our DFT code. If that leaves no O or no metal, the most changed one is added, which is that within 4 Å whose 1s level the defect moves most, up or down. In, Ga and Zn count as bonded to O within 2.65, 2.35 and 2.5 Å, and to H within 2.45, 2.2 and 2.25, and H to O within 1.3.", "film's_making": "The film is modelled by 8 cubic, periodic and stoichiometric cells of 168 atoms, with no surface and no hydrogen of their own. A learned potential cooled each from a melt, at 10 K/ps from 1,900 to 700 K, in a swollen box that it then released, which left it less dense, with wider voids. r²SCAN relaxed the cells to zero pressure, though a cube keeps a shear stress of about 1 GPa, and aged them: it put a vacancy (neutral, and +2) or a proton at each O, or a hydride beside each metal atom, relaxed, undid that and relaxed again, and kept any form that was over 0.04 eV lower with no O–O or metal–metal bond. A wider search can still find lower ones. A sputtered or ALD film isn't made so, and its structure may differ.", "known_errors": "An initial-state shift can have the wrong sign beside a defect: in our first 450 or so defects, r²SCAN's hole added 0.4 to 1.0 eV at a hydroxyl, and took 0.3 to 1.0 eV from a metal with trapped electrons, 0.2 ± 0.1 from a hydride's metal and 0.1 ± 0.2 from an O beside a vacancy. Beside a charged defect that was alone, with no free carriers, the shifts would be roughly 0.2 eV higher for each positive charge and lower for each negative one, which can be 100% of them, and that isn't added. The few drawn atoms leave the zero of the shifts with a hole unsure by about 0.04 eV, or 8% of a shift of 0.5 eV. In five defects' cells, a cutoff of 600 eV or four k-points moved r²SCAN's shifts by at most 0.01 eV, or 2% of their mean size. Between gases, such shifts were within about 5% of those of PySCF with all electrons, though each metal had only two or three gases. No larger cell was tried, and no second code has repeated a film.", "lab_check": "Against hydroxyls' measured O 1s shifts in eight crystalline hydroxides and oxyhydroxides, r²SCAN's were 14% (0.16 eV) off on average, mostly too small, which passes our bar of 25%. LAK's and HSE06's were 12% off. In amorphous InGaZnO₄, ZnGa₂O₄ and ZnAl₂O₄, seven separations of O 1s from a metal's line, less the same in that metal's own oxide, were 92% (0.23 eV) off in r²SCAN, which misses that bar, though the sources themselves scatter by 0.1 to 0.3 eV. The shifts of metal–metal bonds in GaSe and InSe had the right sign and were 33% too small, but are too few for a test. No shift at a vacancy or a hydride was checked.", "series": "XPS shifts: added H atoms in amorphous InGaZnO₄ of low density (5.24 g/cm³)", "cell": {"name": "cell 8, site 78", "atoms_with_no_defect": "In24 Ga24 Zn24 O96", "side_Å": 13.34, "film's_density_g/cm³": 5.24}, "charge": "−1", "hydrogen_is": "H on metal", "atoms_within_4_Å_of_the_defect_or_described_below,_by_their_numbers_in_this_cell,_xyz_in_Å": "H 168: 0.00 0.00 0.00; In 6: 0.68 -1.73 0.08; In 15: -1.44 -0.13 1.51; O 112: -0.77 1.90 1.48; O 84: -1.57 1.59 -1.32; O 122: -1.34 -2.10 0.84; O 91: 1.07 -1.05 2.24; O 166: 2.50 -1.19 -0.83; O 134: -0.20 -2.31 -1.92; Ga 30: -1.08 2.87 -0.08; Ga 43: 2.60 0.46 -1.60; O 78: 1.26 0.64 -2.83; Zn 66: -0.43 1.59 -2.93; O 133: 2.58 2.08 -0.69; Zn 50: -2.08 -2.63 -0.82; Zn 64: 0.42 -1.09 -3.33; O 155: 1.97 1.85 2.33; O 129: -3.40 0.59 1.11; O 116: -3.20 -1.13 -1.58; Ga 38: 2.11 0.16 3.09; Ga 35: 0.36 2.79 2.62; O 114: 1.35 -3.50 1.10", "about_this_form": ["This form came from a search for H on metal, which usually isn't the lowest at this charge: in r²SCAN a hydroxyl beside a metal–metal bond is often lower."], "atoms": [{"line": "O 1s of atom 122", "is": "the most changed O within 4 Å", "neighbours_(and_how_many_O_each_metal_has)": "Zn at 1.90 Å (4 O), In at 2.08 Å (4 O), In at 2.18 Å (5 O)", "from_the_defect_Å": 2.62, "in_the_perfect_film": "Zn at 1.90 Å (4 O), In at 2.04 Å (5 O), In at 2.08 Å (6 O)", "moved_from_there_Å": 0.37, "initial-state_shift_in_r²SCAN_eV": -0.89, "of_which_the_change_from_the_perfect_film_eV": -0.64, "shift_with_the_hole_eV": {"r²SCAN": -1.04, "LAK": -1.05, "HSE06": -1.09}}, {"line": "In 3d of atom 6", "is": "the nearest metal to an H on metal", "neighbours": "O at 2.10, 2.15, 2.18, 2.26 and 2.30 Å; H at 1.86 Å; nearest metal Ga at 3.00 Å", "from_the_defect_Å": 1.86, "in_the_perfect_film": "O at 2.05, 2.08, 2.10, 2.29, 2.44 and 2.50 Å; nearest metal Ga at 3.04 Å", "moved_from_there_Å": 0.38, "initial-state_shift_in_r²SCAN_eV": -0.5, "of_which_the_change_from_the_perfect_film_eV": -0.6, "shift_with_the_hole_eV": {"r²SCAN": -0.59, "LAK": -0.58, "HSE06": -0.64}}], "other_atoms_within_4_Å": {"columns": "the atom (and its neighbours), its distance from the defect in Å, its initial-state shift in r²SCAN, and the change in that from the perfect film, in eV", "rows": ["In 15 (4 O and 1 H, was 5 O) 2.09 -0.09 -0.06", "O 112 (InGa2) 2.53 -0.02 -0.18", "O 84 (InGaZn) 2.59 -0.49 -0.03", "O 91 (InGa2, was In2Ga2) 2.70 -0.07 -0.47", "O 166 (InGaZn) 2.89 -0.16 -0.18", "O 134 (InGaZn2) 3.01 0.15 -0.12", "Ga 30 (4 O) 3.06 0.08 0.04", "Ga 43 (4 O) 3.09 -0.06 0.03", "O 78 (GaZn2) 3.16 -0.20 -0.05", "Zn 66 (4 O) 3.36 -0.09 0.01", "O 133 (Ga2Zn) 3.38 0.43 0.10", "Zn 50 (4 O) 3.45 -0.17 -0.14", "Zn 64 (4 O) 3.52 0.10 0.01", "O 155 (Ga3) 3.57 0.73 0.13", "O 129 (In3) 3.62 0.09 0.05", "O 116 (InGaZn, was In2GaZn) 3.74 0.01 -0.24", "Ga 38 (4 O) 3.75 0.23 0.06", "Ga 35 (4 O) 3.84 0.25 0.05", "O 114 (In2Ga) 3.91 -0.30 -0.12"]}, "initial-state_shifts_in_r²SCAN_of_the_cell's_96_O": {"mean_change_from_the_perfect_film_of_the_12_within_4_Å_eV": -0.15, "greatest_eV": {"here": 0.81, "at_the_same_sites_in_the_perfect_film": 0.76}, "number_over_+0.8_eV": {"here": 1, "at_the_same_sites_in_the_perfect_film": 0}}, "rough_addition_to_the_shifts_beside_the_defect_if_it_were_alone,_with_no_background_or_free_carriers,_as_a_point_charge_in_the_film's_calculated_static_permittivity_eV": -0.25, "mean_seconds_for_one_hole_on_16_vCPUs,_with_the_last_two_starting_from_r²SCAN's_orbitals": {"the start in PBEsol": 192, "r²SCAN": 305, "LAK": 341, "HSE06": 2092}, "run_times": ["r²SCAN ground state, with core levels and field gradients, in VASP, 2 runs (168 to 169 atoms): 573 to 1,337 s each on 16 vCPUs (AMD EPYC).", "single points with a core hole in r²SCAN, then LAK, then HSE06, in VASP, 2 runs (169 atoms): 2,751 to 3,109 s each on 16 vCPUs (AMD EPYC, Intel Xeon).", "LAK ground state, with core levels and field gradients, in VASP (169 atoms): 1,024 s on 16 vCPUs (Intel Xeon).", "HSE06 ground state, with core levels and field gradients, in VASP (169 atoms): 3,797 s on 16 vCPUs (AMD EPYC)."]}